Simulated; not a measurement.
{"series": "Knocking Zr, kicked with any ligands of its own, off bare monoclinic ZrO₂(-111), along the normal, after a modification (O replaced by 2 Br)", "what_changes": "the coverage, and with it the site", "about": "These values are gathered from the members' own records, and the series may have further members that aren't given here. A pair of members is compared in the methods that have both. The methods disagree on it if two put it in opposite orders, each by more than any stated margin, and it's otherwise too close to tell if one is within that margin. Signs are counted likewise. A percentage is null where the mean size is within the margin. Agreement between methods doesn't show that they're right.", "quantities": [{"quantity": "the least kick that takes it off, in eV", "methods_and_checks": ["Molecular dynamics in r²SCAN in VASP, on few k-points, with each threshold found to within 3%. Where surfaces are compared, each has one site, chosen for its few bonds to the host, and beside a foreign atom if any is. It needn't be the easiest site. A group's atoms all get the same velocity, and the threshold for a recoil of just one of them could be quite different. A sample was searched again in other functionals. Three thresholds in r²SCAN were checked against electron-beam damage. A threshold's largest part is the energy to free an atom, which was checked by 24 elements' cohesive energies, without zero-point or spin–orbit terms. In r²SCAN those are a mean of 0.36 eV (6%) off, and the differences between elements 0.51 eV (25%), of which 94% have the right sign. The three thresholds meet the marks that were set beforehand, and those differences miss theirs, of 20%. Neither check has a surface of this sort, so it's unchecked."], "members": [{"member": "none: Zr from atom 96, with 6 bonds to O", "note": "ZrO₂ leaves. Its own record lists doubts.", "r²SCAN": 17.7}, {"member": "1 in the cell, or 0.8 per nm²: Zr from atom 96, with 7 bonds to Br and O", "note": "The search was stopped unfinished, for want of computing time. A kick of 20.34 eV took the Zr off, as ZrBr₂O. One of 17.71 eV didn't. Its own record lists doubts."}, {"member": "7 in the cell, or 5.3 per nm²: ZrBr₂ from atom 92, with 4 bonds to Br and O", "note": "ZrBr₃O leaves. Its own record lists doubts.", "r²SCAN": 11.8}, {"member": "9 in the cell, or 6.8 per nm²: ZrBr₃ from atom 87, with 3 bonds to Br", "note": "ZrBr₄ leaves. Its own record lists doubts.", "r²SCAN": 2.26}]}, {"quantity": "the frozen removal energy, in eV", "methods_and_checks": ["In VASP, on few k-points. The energy to take the kicked atoms far away with every atom frozen, theirs and the slab's, as single points on the r²SCAN structure. The slab and the free atoms are each neutral, and each the lowest that a few starting spins led to. The other methods start from r²SCAN's electronic states, and only rVV10 has long-range dispersion. Nothing relaxes, so it's more than a desorption energy. It can't be measured."], "members": [{"member": "none: Zr from atom 96, with 6 bonds to O", "note": "Its own record lists doubts.", "r²SCAN": 23.54, "r²SCAN+rVV10": 23.86, "PBEsol": 24.06, "RPBE": 21.76, "HSE06": 23.94}, {"member": "1 in the cell, or 0.8 per nm²: Zr from atom 96, with 7 bonds to Br and O", "note": "Its own record lists doubts.", "r²SCAN": 23.1, "r²SCAN+rVV10": 23.43, "PBEsol": 23.39, "RPBE": 21.1, "HSE06": 23.64}, {"member": "7 in the cell, or 5.3 per nm²: ZrBr₂ from atom 92, with 4 bonds to Br and O", "note": "Its own record lists doubts.", "r²SCAN": 10.91, "r²SCAN+rVV10": 11.38, "PBEsol": 11.05, "RPBE": 9.38, "HSE06": 10.82}, {"member": "9 in the cell, or 6.8 per nm²: ZrBr₃ from atom 87, with 3 bonds to Br", "note": "Its own record lists doubts.", "r²SCAN": 4.45, "r²SCAN+rVV10": 4.94, "PBEsol": 4.45, "RPBE": 3.27, "HSE06": 4.36}], "agreement": {"margin": 0.1, "all methods": {"on_each_member's_sign": {"agree": 4, "disagree": 0}, "on_each_pair's_order": {"agree": 6, "disagree": 0}}, "r²SCAN+rVV10 against r²SCAN": {"on_each_member's_sign": {"agree": 4, "disagree": 0}, "on_each_pair's_order": {"agree": 6, "disagree": 0}, "mean_difference": 0.402, "mean_absolute_difference_as_percent_of_the_mean_size": 2.6, "mean_absolute_difference_in_changes_between_members_as_percent_of_their_mean_size": 0.9}, "PBEsol against r²SCAN": {"on_each_member's_sign": {"agree": 4, "disagree": 0}, "on_each_pair's_order": {"agree": 6, "disagree": 0}, "mean_difference": 0.237, "mean_absolute_difference_as_percent_of_the_mean_size": 1.5, "mean_absolute_difference_in_changes_between_members_as_percent_of_their_mean_size": 2.5}, "RPBE against r²SCAN": {"on_each_member's_sign": {"agree": 4, "disagree": 0}, "on_each_pair's_order": {"agree": 6, "disagree": 0}, "mean_difference": -1.62, "mean_absolute_difference_as_percent_of_the_mean_size": 10.5, "mean_absolute_difference_in_changes_between_members_as_percent_of_their_mean_size": 3.9}, "HSE06 against r²SCAN": {"on_each_member's_sign": {"agree": 4, "disagree": 0}, "on_each_pair's_order": {"agree": 6, "disagree": 0}, "mean_difference": 0.19, "mean_absolute_difference_as_percent_of_the_mean_size": 1.8, "mean_absolute_difference_in_changes_between_members_as_percent_of_their_mean_size": 3.4}}}]}